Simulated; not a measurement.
{"formula": "Cu2HgSiS4", "space_group": "Pmn2_1", "property": "core-level binding energy in X-ray photoemission", "of": {"line": "Cu 2p3/2"}, "method": {"name": "HSE06 without the valence electrons' spin–orbit coupling, with a core electron taken out of one atom in a supercell of 32 atoms, and the valence electrons relaxed (ΔSCF)", "program": "dft", "known_error": "In our tests without moments, this calculation in HSE06 put 15 measured lines of elements past Ti too low by 0.4 to 2.8 eV, so only differences between one element's crystals should be set against measurements."}, "notes": ["The hole leaves the supercell charged. The DFT code adds 0.30 eV for its periodic images, with the electrons' permittivity of 7.6 to 8.5 that it gives in r²SCAN.", "Counted from the valence band's top, an energy tells as much of that top as of the atom's charge, and a spectrum that is counted from the Fermi level would lie higher.", "The energies are the calculation's own, with no measured line to set their scale. In the supercell, the DFT code's search for a lower state of the electrons was off. Satellites, vibrations and surfaces are left out.", "The remaining notes are on the crystal's structure and ground state.", "r²SCAN puts Cu's and Ag's filled d levels too high, so such a compound's gap is typically 0.6 to 1.1 eV too narrow, and can close."], "structure": {"cell": {"a": 7.611, "b": 6.447, "c": 6.267}, "sites": [["Cu", "4b", 0.2489, 0.1734, 0], ["Hg", "2a", 0, 0.3479, 0.4949], ["Si", "2a", 0, 0.6812, 0.0056], ["S", "2a", 0, 0.3575, 0.0894], ["S", "2a", 0, 0.7117, 0.6648], ["S", "4b", 0.2228, 0.8407, 0.1362]], "relaxed_in": "r²SCAN", "starting_structure": "a calculated one from the Materials Project"}, "values": {"binding_energy_from_the_valence_band_top_eV": 929.41, "counted_from": "the valence band's top"}, "ground_state": {"method": "r²SCAN", "program": "dft", "energy_above_hull_meV_per_atom": 0, "magnetic_order": "none"}, "notes_on_the_results": {"notes": ["The same calculation in plain r²SCAN gives 935.43 eV. Part of that difference is the core's own, and alike in all of the element's crystals."]}, "run_times": {"this_property": ["HSE06 single point (16 atoms, 32 k-points): 68 s on 16 vCPUs (AMD EPYC).", "r²SCAN DFPT permittivity and Born charges with their ground state (16 atoms, 120 k-points, 1,440-point k-mesh for the field's response in a reduced basis): 5.5 min on 16 vCPUs (AMD EPYC).", "pydefect, image-charge correction: 2 s on 4 vCPUs (Intel Xeon).", "HSE06 ΔSCF core-level binding energy from a ground state and a spin-polarised core-hole run (32 atoms, 16 k-points): 11 min on 32 vCPUs (AMD EPYC).", "r²SCAN single point (16 atoms, 32 k-points): 18 s on 4 vCPUs (Intel Xeon).", "r²SCAN ΔSCF core-level binding energy from a ground state and a spin-polarised core-hole run (32 atoms, 16 k-points): 37 s on 16 vCPUs (AMD EPYC).", "Together these used 7.7 vCPU-hours."]}}